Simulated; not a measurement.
{"material": "amorphous SiO₂/largely crystalline HfO₂ with an oxide layer of 75% Gd and 25% Sr", "family": "dipole layers between amorphous silica and largely crystalline hafnia", "design": {"dopant": "Sr", "codopant": "Gd", "share": 75}, "added_cations_1e14_per_cm2": {"Gd": 5.44, "Sr": 1.81}, "method": "Learned potentials made this structure. NEP89 quenched the two films, and PET-MAD relaxed them, and then, with every mass set to 25 u, melted the middle of the stack at 5000 K, held it at 3200 K for 4.5 ps, cooled it to 1400 K in 9 ps and then to 100 K, and relaxed it. r²SCAN in VASP at 420 eV (PAW, Γ point, dipole correction) then relaxed it for up to 12 steps, towards 0.12 eV/Å. Atoms tagged 0 stayed where the potentials put them, and those tagged 2 moved as one body. A threshold shift is the vacuum step of a blank, which is the same stack with a layer of HfO₂, less this stack's. The learned potential is poor for open 4f shells, so it melted Y in place of Gd, and only the DFT relaxation tells the two apart. There Gd is trivalent, with its 4f electrons held in the core, so their levels are left out of the gap. Our DFT code has no PAW file of Eu, Gd or Yb with 4f in the core, so VASP calculated these cells. The undoped ones are our DFT code's.", "check_against_measurements": "This method missed its check: for six elements, differences between mean shifts were 0.32 V off, where 0.25 was allowed and predicting no change gives 0.44. That supports a large change's direction, and not its size. The other quantities are unchecked. Measured with Gd alone, in other stacks: about −0.35 V from a cap of unknown dose, though +0.11 V without the gate's silicon overlayer (Caraveo-Frescas et al., Applied Physics Letters, 2012). Measured with Sr alone, in other stacks: the most negative of five caps of unknown dose (Kirsch et al., Applied Physics Letters, 2008), whose shifts were 0.25 to 0.6 V in size (Sivasubramani et al., VLSI Symposium 2007).", "limits": "There is no silicon channel, gate metal or fixed charge, and the layer was put at the interface by hand. The potentials have no explicit long-range electrostatics. PET-MAD's energies favour large dipoles more than r²SCAN's do, so it probably exaggerates differences between layers. The slab's free faces can set its gap. The melt's height is fixed by an assumed volume for each oxide, which the added thickness mostly repeats.", "note": "This is one small glass. Its step scatters from glass to glass by 0.6 to 1.2 V, depending on the layer, so only the mean of many is a prediction. A state's shares are of its weight inside VASP's PAW spheres, and another division would give other shares.", "zero_of_the_shifts": "The blank only adds HfO₂ to HfO₂, which should shift nothing, yet its vacuum step lies 0.26 ± 0.05 V from that of the stack with no layer, for an unknown cause. So the zero of these shifts is unsure by about that much, and those from the blank were mostly more negative than the measured ones.", "threshold_shift_of_all_cells_V": {"mean": -0.618, "standard_error": 0.074, "cells": 128, "mean_from_the_stack_with_no_layer": -0.353}, "r2SCAN": {"vacuum_step_hafnia_less_silica_eV": 0.481, "slab_gap_eV": 3.018, "highest_filled_state_shares": {"Si": 0.0, "O": 0.93, "Hf": 0.07, "Gd": 0.0, "Sr": 0.0}, "lowest_empty_state_shares": {"Si": 0.31, "O": 0.55, "Hf": 0.01, "Gd": 0.14, "Sr": 0.0}, "threshold_shift_V": -2.333, "largest_force_left_eV_per_angstrom": 0.449, "dopants": {"Gd": {"effective_coordination_number": 5.21, "oxygen_bond_angstrom": 2.264, "share_of_its_oxygens_on_Si": 0.56, "share_of_its_oxygens_on_Hf": 0.48}, "Sr": {"effective_coordination_number": 5.47, "oxygen_bond_angstrom": 2.544, "share_of_its_oxygens_on_Si": 0.45, "share_of_its_oxygens_on_Hf": 0.64}}, "Si_O_Si_bridges": 41, "oxygens_on_one_Si": 13, "O_O_bonds": 0}, "structure_from_the_learned_potentials": {"cell_angstrom": [10.5, 10.5, 29.0], "elements": "Si Si Si O O O O O Si O O O O O O O O O Si O Si O O O Si O O O O O Si O Si O O Si Si O Si Si Si O O O Si O O O Si O O Si O Si Si O O O O O O O O Si O O O Si Si O Si Si Hf O O Hf Hf O Hf O O O O O O Hf O Hf O Hf Hf O O Hf Hf O O O O Hf O O Hf O O O O Hf Hf Hf O Hf O O O O O Hf O O O O O Hf O Hf Hf O Hf O O O Hf O Hf O O O O O Hf O O O Gd O O O O Sr Gd Gd Gd Sr Gd O O O O O O Gd O", "tags": "1010001100100101101101001010101101011000111101100110110100011001010110001221222122211212222212121222111211211122111121211121212211112222212111211111111111111111111", "positions_angstrom": [[6.373, 8.087, 10.981], [5.356, 6.507, 5.744], [5.38, 1.857, 9.087], [4.18, 5.397, 5.583], [1.628, 4.806, 5.512], [1.114, 8.47, 7.678], [2.13, 0.097, 11.878], [4.192, 5.158, 12.693], [8.049, 5.33, 5.956], [6.78, 2.412, 8.409], [8.468, 9.388, 14.074], [6.089, 2.103, 5.892], [2.906, 4.525, 7.807], [6.306, 2.712, 16.457], [0.042, 10.028, 5.879], [10.358, 0.24, 14.994], [7.777, 7.225, 11.081], [6.75, 5.894, 5.151], [3.278, 5.482, 9.09], [6.632, 9.496, 11.689], [1.043, 8.726, 6.086], [5.704, 8.164, 9.516], [2.514, 9.02, 5.527], [9.442, 9.755, 8.212], [0.533, 1.982, 9.253], [4.476, 9.098, 7.43], [2.437, 4.601, 10.251], [7.927, 3.803, 6.464], [5.366, 7.173, 11.879], [8.487, 1.21, 6.661], [8.09, 5.608, 11.046], [4.488, 2.915, 9.963], [0.017, 8.71, 8.836], [2.031, 2.104, 9.673], [3.513, 2.834, 5.87], [3.104, 0.998, 12.792], [9.747, 10.228, 13.548], [0.571, 7.324, 5.426], [4.574, 1.642, 6.243], [4.758, 7.742, 8.264], [5.142, 5.564, 11.493], [0.168, 9.114, 12.781], [5.634, 0.608, 10.047], [6.634, 4.878, 11.323], [0.358, 5.767, 5.864], [9.819, 2.459, 10.052], [0.778, 9.208, 10.184], [5.62, 6.753, 7.327], [9.351, 6.058, 8.39], [2.916, 2.522, 12.114], [8.73, 5.145, 9.599], [4.083, 9.208, 5.849], [4.675, 5.571, 9.913], [2.995, 3.086, 10.598], [9.804, 0.37, 7.083], [9.736, 7.378, 9.197], [4.896, 7.964, 5.125], [0.142, 5.61, 7.485], [4.504, 1.344, 7.848], [6.91, 1.716, 12.047], [6.929, 5.105, 15.367], [0.369, 1.413, 7.788], [4.37, 0.25, 5.426], [6.007, 8.616, 15.813], [9.456, 5.36, 5.129], [8.968, 5.04, 12.261], [3.315, 7.041, 8.431], [1.414, 9.134, 11.733], [5.99, 0.5, 11.633], [8.207, 6.273, 7.276], [3.06, 4.377, 6.184], [7.349, 2.369, 6.873], [6.579, 7.524, 18.495], [9.9, 5.225, 23.819], [6.404, 8.032, 23.874], [8.038, 10.267, 19.756], [1.154, 9.183, 23.443], [9.902, 10.475, 23.82], [8.151, 3.932, 23.448], [2.902, 0.898, 14.391], [1.152, 7.713, 22.053], [1.151, 5.189, 21.861], [2.901, 5.225, 23.814], [8.014, 5.901, 18.108], [9.948, 6.355, 19.963], [2.902, 1.349, 22.344], [4.838, 6.119, 18.085], [8.154, 9.182, 23.448], [6.399, 2.782, 23.875], [6.401, 1.346, 22.35], [1.152, 3.933, 23.442], [8.15, 2.462, 22.061], [2.904, 3.842, 19.988], [2.903, 6.599, 22.344], [8.229, 4.817, 19.866], [4.66, 10.438, 21.862], [9.622, 1.069, 12.683], [2.903, 8.035, 23.87], [4.658, 5.189, 21.863], [4.652, 3.933, 23.445], [1.239, 3.724, 18.185], [2.971, 6.32, 20.219], [9.874, 7.167, 17.877], [8.153, 7.712, 22.058], [7.921, 0.762, 17.99], [1.27, 1.214, 17.835], [8.151, 5.186, 21.864], [6.389, 2.317, 18.545], [3.171, 7.429, 17.39], [2.905, 2.433, 18.473], [4.655, 7.713, 22.056], [9.9, 1.347, 22.347], [8.473, 8.464, 18.873], [9.745, 3.0, 16.429], [7.454, 8.049, 16.424], [6.443, 6.378, 20.201], [8.151, 10.437, 21.865], [8.331, 4.432, 16.553], [6.402, 5.223, 23.822], [9.625, 1.055, 20.024], [6.24, 10.197, 15.606], [2.754, 8.509, 15.776], [1.15, 10.438, 21.861], [10.118, 2.361, 18.456], [9.905, 8.034, 23.871], [4.342, 10.191, 19.624], [4.656, 9.183, 23.445], [1.15, 2.462, 22.053], [1.283, 5.152, 19.735], [6.405, 1.065, 20.173], [3.331, 2.917, 16.358], [10.025, 3.805, 19.952], [6.404, 6.596, 22.348], [4.653, 2.464, 22.055], [9.901, 6.598, 22.346], [6.403, 10.473, 23.823], [2.904, 10.476, 23.813], [6.444, 3.815, 20.053], [2.9, 2.785, 23.869], [3.11, 8.955, 18.722], [4.643, 4.982, 19.83], [3.099, 1.192, 20.138], [9.902, 2.784, 23.872], [1.339, 6.51, 18.023], [8.71, 2.734, 11.917], [5.122, 8.352, 17.148], [6.124, 9.113, 19.605], [4.659, 0.531, 12.571], [3.285, 5.921, 15.714], [1.301, 4.317, 15.864], [4.927, 4.6, 16.331], [4.777, 1.306, 15.745], [8.553, 10.05, 16.214], [8.054, 6.931, 14.095], [1.499, 10.221, 16.219], [10.35, 8.872, 16.984], [9.712, 5.886, 16.202], [5.585, 7.784, 14.525], [8.168, 3.355, 18.35], [2.414, 7.966, 12.15], [4.605, 0.942, 17.98], [3.643, 7.133, 13.782], [4.726, 3.538, 18.357]]}, "structure_after_r2SCAN": {"cell_angstrom": [10.5, 10.5, 29.0], "elements": "Si Si Si O O O O O Si O O O O O O O O O Si O Si O O O Si O O O O O Si O Si O O Si Si O Si Si Si O O O Si O O O Si O O Si O Si Si O O O O O O O O Si O O O Si Si O Si Si Hf O O Hf Hf O Hf O O O O O O Hf O Hf O Hf Hf O O Hf Hf O O O O Hf O O Hf O O O O Hf Hf Hf O Hf O O O O O Hf O O O O O Hf O Hf Hf O Hf O O O Hf O Hf O O O O O Hf O O O Gd O O O O Sr Gd Gd Gd Sr Gd O O O O O O Gd O", "tags": "1010001100100101101101001010101101011000111101100110110100011001010110001221222122211212222212121222111211211122111121211121212211112222212111211111111111111111111", "positions_angstrom": [[6.343, 8.049, 10.956], [5.356, 6.507, 5.744], [5.387, 1.862, 9.091], [4.18, 5.397, 5.583], [1.628, 4.806, 5.512], [1.114, 8.47, 7.678], [2.62, -0.054, 11.568], [4.283, 4.987, 12.63], [8.049, 5.33, 5.956], [6.78, 2.412, 8.409], [8.768, 9.614, 13.579], [6.089, 2.103, 5.892], [2.906, 4.525, 7.807], [6.63, 2.877, 15.922], [0.042, 10.028, 5.879], [10.597, 0.46, 14.701], [7.769, 7.221, 11.043], [6.75, 5.894, 5.151], [3.288, 5.489, 9.083], [6.495, 9.437, 11.722], [1.043, 8.726, 6.086], [5.727, 8.193, 9.472], [2.514, 9.02, 5.527], [9.442, 9.755, 8.212], [0.49, 2.042, 9.225], [4.476, 9.098, 7.43], [2.422, 4.652, 10.242], [7.927, 3.803, 6.464], [5.333, 7.061, 11.733], [8.487, 1.21, 6.661], [8.125, 5.609, 10.996], [4.46, 2.902, 9.95], [0.017, 8.71, 8.836], [1.985, 2.179, 9.632], [3.513, 2.834, 5.87], [3.196, 1.02, 12.634], [10.14, 10.386, 13.247], [0.571, 7.324, 5.426], [4.574, 1.642, 6.243], [4.758, 7.742, 8.264], [5.204, 5.443, 11.428], [0.641, 9.189, 12.738], [5.734, 0.688, 10.108], [6.717, 4.81, 11.27], [0.358, 5.767, 5.864], [9.757, 2.638, 9.907], [0.804, 9.282, 10.113], [5.62, 6.753, 7.327], [9.351, 6.058, 8.39], [2.822, 2.533, 12.051], [8.713, 5.136, 9.544], [4.083, 9.208, 5.849], [4.727, 5.474, 9.834], [2.965, 3.126, 10.557], [9.804, 0.37, 7.083], [9.752, 7.373, 9.203], [4.896, 7.964, 5.125], [0.142, 5.61, 7.485], [4.504, 1.344, 7.848], [7.267, 1.559, 12.11], [7.266, 5.224, 14.779], [0.369, 1.413, 7.788], [4.37, 0.25, 5.426], [6.218, 8.726, 15.363], [9.456, 5.36, 5.129], [9.134, 5.136, 12.143], [3.315, 7.041, 8.431], [1.681, 9.098, 11.501], [6.143, 0.527, 11.676], [8.207, 6.273, 7.276], [3.06, 4.377, 6.184], [7.349, 2.369, 6.873], [6.854, 7.713, 17.998], [10.168, 5.427, 23.247], [6.672, 8.234, 23.302], [8.266, 10.458, 19.24], [1.422, 9.385, 22.871], [10.17, 10.677, 23.248], [8.419, 4.135, 22.876], [2.906, 0.856, 14.189], [1.42, 7.916, 21.481], [1.418, 5.391, 21.289], [3.169, 5.428, 23.242], [8.26, 6.074, 17.576], [10.165, 6.534, 19.441], [3.17, 1.552, 21.772], [5.135, 6.302, 17.562], [8.422, 9.384, 22.876], [6.667, 2.985, 23.303], [6.669, 1.548, 21.778], [1.419, 4.136, 22.87], [8.418, 2.664, 21.489], [3.173, 4.052, 19.431], [3.171, 6.802, 21.772], [8.489, 4.994, 19.324], [4.928, 10.641, 21.29], [10.206, 1.142, 12.244], [3.171, 8.238, 23.298], [4.925, 5.392, 21.291], [4.92, 4.135, 22.873], [1.506, 3.924, 17.629], [3.27, 6.533, 19.586], [10.11, 7.28, 17.384], [8.421, 7.914, 21.486], [8.145, 0.978, 17.512], [1.524, 1.434, 17.416], [8.419, 5.388, 21.292], [6.654, 2.508, 18.021], [3.426, 7.539, 17.068], [3.171, 2.638, 17.939], [4.922, 7.916, 21.484], [10.168, 1.549, 21.775], [8.721, 8.701, 18.282], [9.962, 3.133, 15.873], [7.676, 8.146, 15.918], [6.72, 6.553, 19.658], [8.419, 10.639, 21.293], [8.589, 4.559, 16.04], [6.669, 5.426, 23.25], [9.864, 1.253, 19.478], [6.491, 10.29, 15.115], [3.033, 8.55, 15.384], [1.418, 10.641, 21.288], [10.378, 2.552, 17.958], [10.173, 8.237, 23.299], [4.634, 10.408, 19.077], [4.924, 9.385, 22.873], [1.418, 2.664, 21.481], [1.542, 5.318, 19.191], [6.644, 1.255, 19.631], [3.611, 3.054, 15.825], [10.3, 4.007, 19.404], [6.671, 6.799, 21.776], [4.92, 2.666, 21.483], [10.169, 6.8, 21.774], [6.67, 10.675, 23.251], [3.171, 10.678, 23.241], [6.704, 3.997, 19.508], [3.168, 2.988, 23.296], [3.326, 9.229, 18.16], [4.923, 5.149, 19.283], [3.402, 1.407, 19.58], [10.17, 2.987, 23.3], [1.56, 6.706, 17.577], [8.941, 2.785, 11.941], [5.372, 8.539, 16.732], [6.391, 9.299, 19.102], [4.86, 0.902, 12.642], [3.41, 6.003, 15.413], [1.562, 4.294, 15.255], [5.212, 4.774, 15.758], [5.07, 1.459, 15.178], [8.769, 10.204, 15.801], [8.55, 7.127, 13.784], [1.778, 10.282, 15.952], [10.569, 8.921, 16.431], [9.983, 6.01, 15.698], [5.714, 7.84, 14.15], [8.438, 3.533, 17.841], [2.534, 7.771, 11.675], [4.91, 1.132, 17.446], [3.683, 7.279, 13.58], [4.997, 3.728, 17.805]]}, "run_times": ["melt and quench of 2 cells with the learned potential PET-MAD, 64 runs (163 atoms): 2,127 to 6,183 s each on 4 vCPUs (AMD EPYC, Intel Xeon).", "r²SCAN relaxation in VASP, 128 runs (163 atoms): 764 to 6,133 s each on 16 vCPUs (AMD EPYC, Intel Xeon).", "HSE06 single point in VASP, 4 runs (163 atoms): 1,410 to 1,821 s each on 16 vCPUs (AMD EPYC, Intel Xeon)."]}